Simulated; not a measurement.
{"film": "amorphous In–Ga–Zn oxide (In:Ga:Zn = 2:1:1)", "defect": "one added H", "method": "Plane-wave PAW DFT in VASP 6.6.1, with the potentials In_d, Ga_d_GW, Zn, O and H, at 450 eV, in a periodic amorphous cell of about 72 metal atoms, made self-consistent at the one k-point (¼, ¼, ¼). Each run begins with a rough one in PBEsol, which in a charged cell gives a BRMIX warning, as it starts from neutral atoms. Every run is a single point at a structure that r²SCAN relaxed in our DFT code, in a cell that a learned potential had quenched. A defect's structure is a minimum from a search about one site. It needn't be the lowest there, nor its charge the stable one. The cell has one defect for about 100 O, and a uniform background cancels any charge. Its O are matched to the perfect film's by the least movement, which also names any vacant site, and a distance from the defect is from the nearest of that site and its H. r²SCAN and LAK are meta-GGAs, and HSE06 is a screened hybrid. A shift is a core electron's binding energy, as XPS sees it, less its element's mean in the perfect cell. An initial-state shift has no hole, and is that of the depth of r²SCAN's 1s level, for the metals too. A shift with the hole comes from the cost in total energy of taking an electron from one atom's O 1s, In 3d, Ga 2p or Zn 2p shell and out of the cell, while the valence electrons relax, without spin, and the atoms and the other core electrons are held. That cost less the 1s level's depth is set against its mean over eight O, or two atoms of that metal, drawn at random from the perfect cell, and the difference is added to the initial-state shift. A defect's cell is aligned with the perfect one on the levels of the half of the atoms that lie furthest from the defect. The atoms described are any hydroxyl's O, the nearest metal to any H on metal and, where electrons are trapped, the nearby metal or pair of metals whose spheres gain most s electrons in r²SCAN. Beside an H, those must also match the metals that hold the electrons in our DFT code. If that leaves no O or no metal, the most changed one is added, which is that within 4 Å whose 1s level the defect moves most, up or down. In, Ga and Zn count as bonded to O within 2.65, 2.35 and 2.5 Å, and to H within 2.45, 2.2 and 2.25, and H to O within 1.3.", "film's_making": "The film is modelled by 8 cubic, periodic and stoichiometric cells of 171 atoms, with no surface and no hydrogen of their own. A learned potential cooled each from a melt, at 10 K/ps from 1,900 to 700 K, at no pressure. r²SCAN relaxed the cells to zero pressure, though a cube keeps a shear stress of about 1 GPa, and aged them: it put a vacancy (neutral, and +2) or a proton at each O, or a hydride beside each metal atom, relaxed, undid that and relaxed again, and kept any form that was over 0.04 eV lower with no O–O or metal–metal bond. A wider search can still find lower ones. A sputtered or ALD film isn't made so, and its structure may differ.", "known_errors": "An initial-state shift can have the wrong sign beside a defect: in our first 450 or so defects, r²SCAN's hole added 0.4 to 1.0 eV at a hydroxyl, and took 0.3 to 1.0 eV from a metal with trapped electrons, 0.2 ± 0.1 from a hydride's metal and 0.1 ± 0.2 from an O beside a vacancy. Beside a charged defect that was alone, with no free carriers, the shifts would be roughly 0.2 eV higher for each positive charge and lower for each negative one, which can be 100% of them, and that isn't added. The few drawn atoms leave the zero of the shifts with a hole unsure by about 0.04 eV, or 8% of a shift of 0.5 eV. In five defects' cells, a cutoff of 600 eV or four k-points moved r²SCAN's shifts by at most 0.01 eV, or 2% of their mean size. Between gases, such shifts were within about 5% of those of PySCF with all electrons, though each metal had only two or three gases. No larger cell was tried, and no second code has repeated a film.", "lab_check": "Against hydroxyls' measured O 1s shifts in eight crystalline hydroxides and oxyhydroxides, r²SCAN's were 14% (0.16 eV) off on average, mostly too small, which passes our bar of 25%. LAK's and HSE06's were 12% off. In amorphous InGaZnO₄, ZnGa₂O₄ and ZnAl₂O₄, seven separations of O 1s from a metal's line, less the same in that metal's own oxide, were 92% (0.23 eV) off in r²SCAN, which misses that bar, though the sources themselves scatter by 0.1 to 0.3 eV. The shifts of metal–metal bonds in GaSe and InSe had the right sign and were 33% too small, but are too few for a test. No shift at a vacancy or a hydride was checked.", "series": "XPS shifts: added H atoms in amorphous In–Ga–Zn oxide (In:Ga:Zn = 2:1:1)", "cell": {"name": "cell 6, site 108", "atoms_with_no_defect": "In36 Ga18 Zn18 O99", "side_Å": 13.0, "film's_density_g/cm³": 6.1}, "charge": "−1", "hydrogen_is": "H on metal", "atoms_within_4_Å_of_the_defect_or_described_below,_by_their_numbers_in_this_cell,_xyz_in_Å": "H 171: 0.00 0.00 0.00; Zn 54: -0.80 1.11 0.84; In 3: 1.33 0.30 -1.58; O 135: 2.18 1.10 0.36; O 81: -1.00 -2.40 0.48; O 129: 0.49 -1.61 -2.05; Ga 43: -1.15 -2.03 -1.35; O 88: -0.07 1.78 -2.12; Zn 56: 1.60 0.75 2.22; O 108: -2.33 -0.05 1.62; O 139: -2.32 1.71 -0.24; O 103: -2.42 -0.70 -1.47; O 116: 0.07 2.01 2.38; O 98: 0.64 -0.90 2.92; In 15: -1.24 -1.68 2.45; Ga 41: -3.36 -0.37 0.09; In 29: -2.14 1.37 -2.27; Zn 68: 1.82 2.98 -0.10; O 111: 3.10 -0.88 -1.54; Zn 69: 2.31 -2.54 -1.66; Zn 66: 1.84 -2.28 2.45", "about_this_form": ["This form came from a search for H on metal, which usually isn't the lowest at this charge: in r²SCAN a hydroxyl beside a metal–metal bond is often lower."], "atoms": [{"line": "O 1s of atom 135", "is": "the most changed O within 4 Å", "neighbours_(and_how_many_O_each_metal_has)": "Zn at 1.96 Å (4 O), Zn at 1.98 Å (4 O), In at 2.25 Å (5 O), In at 2.29 Å (6 O)", "from_the_defect_Å": 2.46, "in_the_perfect_film": "Zn at 1.99 Å (4 O), Zn at 2.02 Å (5 O), Zn at 2.06 Å (4 O), In at 2.22 Å (6 O)", "moved_from_there_Å": 0.99, "initial-state_shift_in_r²SCAN_eV": -0.18, "of_which_the_change_from_the_perfect_film_eV": -0.35, "shift_with_the_hole_eV": {"r²SCAN": -0.34, "LAK": -0.36, "HSE06": -0.36}}, {"line": "Zn 2p of atom 54", "is": "the nearest metal to an H on metal", "neighbours": "O at 1.95, 1.99 and 2.07 Å; H at 1.61 Å; nearest metal Zn at 2.79 Å", "from_the_defect_Å": 1.61, "in_the_perfect_film": "O at 1.92, 1.99, 1.99 and 2.13 Å; nearest metal Zn at 2.71 Å", "moved_from_there_Å": 0.29, "initial-state_shift_in_r²SCAN_eV": 0.31, "of_which_the_change_from_the_perfect_film_eV": 0.21, "shift_with_the_hole_eV": {"r²SCAN": -0.02, "LAK": -0.03, "HSE06": -0.07}}], "other_atoms_within_4_Å": {"columns": "the atom (and its neighbours), its distance from the defect in Å, its initial-state shift in r²SCAN, and the change in that from the perfect film, in eV", "rows": ["In 3 (5 O and 1 H, was 6 O) 2.09 -0.10 0.12", "O 81 (In2Ga) 2.65 -0.40 0.02", "O 129 (InGa2Zn) 2.65 -0.12 0.01", "Ga 43 (4 O) 2.70 -0.23 0.00", "O 88 (In2Ga) 2.77 -0.21 0.06", "Zn 56 (4 O) 2.83 -0.17 -0.15", "O 108 (InGaZn2) 2.84 0.08 -0.06", "O 139 (In2Zn, was In2GaZn) 2.89 -0.28 -0.12", "O 103 (InGa2) 2.92 0.09 -0.08", "O 116 (InZn3) 3.12 0.16 0.24", "O 98 (InZn3) 3.12 0.01 -0.08", "In 15 (5 O) 3.22 -0.21 0.05", "Ga 41 (4 O, was 5 O) 3.39 0.24 -0.08", "In 29 (6 O) 3.41 -0.06 0.02", "Zn 68 (4 O, was 5 O) 3.49 0.26 0.17", "O 111 (In2Zn) 3.57 -0.43 -0.28", "Zn 69 (4 O) 3.81 -0.12 -0.01", "Zn 66 (4 O) 3.82 0.25 -0.01"]}, "initial-state_shifts_in_r²SCAN_of_the_cell's_99_O": {"mean_change_from_the_perfect_film_of_the_10_within_4_Å_eV": -0.06, "greatest_eV": {"here": 0.87, "at_the_same_sites_in_the_perfect_film": 0.85}, "number_over_+0.8_eV": {"here": 1, "at_the_same_sites_in_the_perfect_film": 1}}, "rough_addition_to_the_shifts_beside_the_defect_if_it_were_alone,_with_no_background_or_free_carriers,_as_a_point_charge_in_the_film's_calculated_static_permittivity_eV": -0.19, "mean_seconds_for_one_hole_on_16_vCPUs,_with_the_last_two_starting_from_r²SCAN's_orbitals": {"the start in PBEsol": 302, "r²SCAN": 498, "LAK": 612, "HSE06": 2907}, "run_times": ["r²SCAN ground state, with core levels and field gradients, in VASP, 2 runs (171 to 172 atoms): 719 to 871 s each on 16 vCPUs (AMD EPYC).", "single points with a core hole in r²SCAN, then LAK, then HSE06, in VASP, 2 runs (172 atoms): 3,942 to 4,698 s each on 16 vCPUs (AMD EPYC, Intel Xeon).", "LAK ground state, with core levels and field gradients, in VASP (172 atoms): 717 s on 16 vCPUs (Intel Xeon).", "HSE06 ground state, with core levels and field gradients, in VASP (172 atoms): 2,837 s on 16 vCPUs (Intel Xeon)."]}